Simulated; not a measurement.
{"formula": "CaGe2VO7", "space_group": "C2", "property": "surface energy and band edges", "of": {"face": "(0 0 1)", "terminations": ["O, with Ge at 0.79 Å beneath it as cut", "O, with O at 0.15 Å and CaV at 1.09 Å beneath it as cut"]}, "method": {"name": "r²SCAN+U (U = 1 eV on V) on a slab, with HSE06 for the band edges that are marked so", "program": "dft", "known_error": "Magnets with a gap are untested, and on ten faces of other crystals ionisation energies were on average 0.8 eV too low in r²SCAN and 0.4 eV off in HSE06, and up to 1.7 and 1.1 too low. No slab in those tests had a U."}, "notes": ["The slab was started in the crystal's magnetic order, and no other was tried at the face.", "The moments are sizes, for each element's outermost atoms, however deep those lie. Each is within a sphere whose radius is about 0.4 of its atom's shortest bond, so a change in that bond at the face changes the value by that alone.", "The cut parts a slightly buckled plane of atoms, and a face that ends in the whole plane can have very different values.", "The cut breaks 7.0 Ca–O (2.25 to 2.83 Å), 7.0 Ge–O (1.74 to 1.77 Å) and 3.5 V–O (2.04 Å) bonds per nm², for the two new faces together.", "The slab's two sides differ, so its energy and stress are their means, and any pair of numbers is in the order of the terminations.", "The slab is bare and stoichiometric. A learned potential (PET-OMat) chose its cut and starting positions, from which r²SCAN+U relaxed it, with its middle held. A reconstruction may have been missed.", "The remaining notes are on the crystal's structure and ground state.", "r²SCAN+U can choose the wrong magnetic order, or give one to a crystal that really has none.", "A U can give moments to a compound with one d electron that really has none, as it does the metal SrVO₃, and VO₂, whose ions really pair."], "caution": "Some of these results are doubtful; see the notes after them.", "structure": {"cell": {"a": 6.785, "b": 8.43, "c": 4.732, "beta": 99.27}, "sites": [["Ca", "2a", 0, 0, 0], ["Ge", "4c", 0.2238, 0.274, 0.4265], ["V", "2a", 0, 0.5997, 0], ["O", "2b", 0, 0.1833, 0.5], ["O", "4c", 0.1105, 0.7839, 0.257], ["O", "4c", 0.177, 0.4488, 0.2334], ["O", "4c", 0.2104, 0.6221, 0.7995]], "relaxed_in": "r²SCAN+U (U = 1 eV on V)", "starting_structure": "a calculated one from the Alexandria database", "slab": {"atoms": 55, "thickness_A": 23.3, "surface_cell": {"a": 5.41, "b": 5.41, "gamma": 102.3}}}, "values": {"mean_surface_energy_J_per_m2": 1.1, "ionisation_energy_eV": [5.62, 5.99], "electron_affinity_eV": [4.12, 4.49], "ionisation_energy_hse06_eV": [6.66, 7.08], "electron_affinity_hse06_eV": [3.5, 3.92], "mean_tensile_surface_stress_averaged_over_directions_N_per_m": 1.6, "outer_atoms_move_out_from_slab_middle_A": [{"O": -0.19}, {"O": -0.32}], "moment_within_spheres_of_topmost_atoms_μB": [{"V": 0.0}, {"V": 0.0}], "their_moment_within_spheres_in_the_crystal_μB": [{"V": 0.81}, {"V": 0.81}]}, "ground_state": {"method": "r²SCAN+U", "program": "dft", "energy_above_hull_meV_per_atom": 63, "magnetic_order": "ferromagnetic"}, "notes_on_the_results": {"notes": ["Relaxing forms new Ge–O bonds of 1.80 Å in place of severed ones.", "It moves Ge atoms by up to 2.2 Å, so the values are of a face that has rearranged, and may no longer end as it was cut.", "In HSE06 the crystal and the slab may have their open shells in different states, so its band edges are less sure.", "In the slab's middle, the orbitals that have a U started from the crystal's own filling. Near its faces they went on from a thinner slab's, which had started from that too. The free atoms were slightly shaken. Some or all of the outer V ions ended in another filling than the crystal's. The outer ions' other fillings weren't searched, and one may lie lower.", "Another cut of this face, which the learned potential puts about as low or lower, wasn't calculated to the end or failed a check."]}, "run_times": {"this_property": ["The learned potential PET-OMat, first guess at the structure, which DFT may not use (11 atoms): 10 s on 4 vCPUs (AMD EPYC).", "The learned potential PET-OMat, screening and relaxations of candidate slabs, 5 runs (at most 96 atoms): from 1.8 min (1 face) to 12 min (13 faces) on 16 vCPUs, summing to 21 min.", "r²SCAN+U single point, 29 runs (spin-polarised): from 16 s (22 atoms, 45 k-points) to 35 min (110 atoms, 50 k-points, cell with vacuum) on 16 vCPUs, summing to 2.5 h.", "r²SCAN+U single point, 4 runs (11 atoms, spin-polarised): from 21 s (90 k-points) to 41 s (96 k-points) on 4 vCPUs, summing to 1.9 min.", "r²SCAN+U single point (55 atoms, 80 k-points, spin-polarised, cell with vacuum): 25 min on 32 vCPUs (Intel Xeon).", "r²SCAN+U relaxation in a fixed cell, 7 runs (spin-polarised): from 21 s (22 atoms, 45 k-points, 6 steps) to 6.0 min (44 atoms, 30 k-points, cell with vacuum, 6 steps) on 16 vCPUs, summing to 14 min.", "r²SCAN+U single point with band energies (55 atoms, 16 k-points, bands at 38 k-points, spin-polarised, cell with vacuum): 2.3 min on 16 vCPUs (AMD EPYC).", "r²SCAN+U single point with band energies (11 atoms, 54 k-points, bands at 1 k-point, spin-polarised): 15 s on 4 vCPUs (AMD EPYC).", "HSE06 single point with band energies (11 atoms, 54 k-points, bands at 6 k-points, spin-polarised): 32 s on 16 vCPUs (AMD EPYC).", "HSE06 single point (33 atoms, 9 k-points, spin-polarised, cell with vacuum): 9.7 min on 16 vCPUs (AMD EPYC).", "Together these used 67 vCPU-hours.", "These runs were for 8 cuts of its faces together."]}}